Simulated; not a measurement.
{"formula": "Cu3VTe3S", "space_group": "R3m", "property": "Seebeck coefficient against doping and temperature", "of": {"carriers": "holes"}, "method": {"name": "Boltzmann equation at a constant relaxation time, on r²SCAN's bands with spin–orbit coupling", "program": "The DFT code and BoltzTraP2 26.3.1", "known_error": "In our tests on 18 doped crystals with gaps under 1 eV in r²SCAN, it missed 76 measured coefficients by 24 μV/K in the median, and nine in ten by under 100."}, "notes": ["BoltzTraP2 interpolated the bands from 168 k-points that symmetry leaves distinct, and misses further points near the edges by about 1 meV.", "The undoped values hang on the gap, and the coefficient above all on the assumption that electrons and holes have the same relaxation time. At 300 K they hold only for a perfect crystal, since a real one's defects can outnumber so few carriers. At 300 K the coefficient can be tens of μV/K off, since the sums count no state over 18 kT from the Fermi level.", "Each mass is that of one parabolic band with as many holes and the same conductivity or Seebeck coefficient. Those are of the holes alone, and count the undoped crystal's own among them.", "The values without an axis are for grains of all orientations side by side.", "While one sign of carrier conducts, the coefficient depends on how the relaxation time changes with energy, and not on its length. The second set of values has scattering in proportion to the density of states, which in doped crystals missed measurements by more, nearly always falling short, and sometimes had the wrong sign.", "Doping only moves the Fermi level in the static crystal's bands, which is crude at 10²¹ per cm³. Phonon drag and polarons are left out, and whether the crystal can be so doped or so heated isn't calculated.", "The remaining notes are on the crystal's structure and ground state.", "r²SCAN puts Cu's and Ag's filled d levels too high, so such a compound's gap is typically 0.6 to 1.1 eV too narrow, and can close."], "caution": "Some of these results are doubtful; see the notes after them.", "structure": {"cell": {"a": 8.055, "c": 10.308}, "sites": [["Cu", "9b", 0.1599, 0.8401, 0], ["V", "3a", 0, 0, 0.1677], ["Te", "9b", 0.1727, 0.8273, 0.2496], ["S", "3a", 0, 0, 0.9538]], "relaxed_in": "r²SCAN", "starting_structure": "a calculated one, made by putting other elements into a structure from the Materials Project or the Crystallography Open Database and relaxing it with the learned potential PET-OMat"}, "values": {"net_doping_per_cm3": [1e+18, 1e+19, 1e+20, 1e+21], "seebeck_coefficient_microvolt_per_K": {"300 K": [387, 196, 64, 51], "600 K": [407, 292, 137, 86], "900 K": [258, 292, 207, 113]}, "seebeck_coefficient_with_scattering_by_density_of_states_microvolt_per_K": {"300 K": [338, 149, 22, 4], "600 K": [391, 224, 56, 3], "900 K": [280, 243, 98, 5]}, "seebeck_coefficient_by_axis_microvolt_per_K": {"a": {"300 K": [387, 197, 62, 46], "600 K": [408, 288, 130, 78], "900 K": [254, 285, 195, 103]}, "c": {"300 K": [384, 196, 70, 60], "600 K": [401, 303, 157, 101], "900 K": [270, 313, 238, 130]}}, "conductivity_over_relaxation_time_1e18_per_ohm_m_s": {"300 K": [0.061, 0.6, 4.9, 31], "600 K": [0.076, 0.53, 4.5, 30], "900 K": [0.48, 0.7, 4.0, 28]}, "conductivity_over_relaxation_time_by_axis_1e18_per_ohm_m_s": {"a": {"300 K": [0.07, 0.69, 5.6, 30], "600 K": [0.086, 0.6, 5.0, 29], "900 K": [0.53, 0.77, 4.3, 27]}, "c": {"300 K": [0.042, 0.41, 3.5, 33], "600 K": [0.055, 0.38, 3.4, 32], "900 K": [0.38, 0.55, 3.3, 30]}}, "undoped_seebeck_coefficient_microvolt_per_K": {"300 K": 587, "600 K": 333, "900 K": 250}, "undoped_seebeck_coefficient_with_scattering_by_density_of_states_microvolt_per_K": {"300 K": 921, "600 K": 444, "900 K": 284}, "undoped_seebeck_coefficient_by_axis_microvolt_per_K": {"a": {"300 K": 625, "600 K": 345, "900 K": 246}, "c": {"300 K": 471, "600 K": 296, "900 K": 260}}, "undoped_conductivity_over_relaxation_time_1e18_per_ohm_m_s": {"300 K": 6.9e-05, "600 K": 0.044, "900 K": 0.46}, "undoped_conductivity_over_relaxation_time_by_axis_1e18_per_ohm_m_s": {"a": {"300 K": 7.8e-05, "600 K": 0.049, "900 K": 0.5}, "c": {"300 K": 5.2e-05, "600 K": 0.032, "900 K": 0.36}}, "undoped_carriers_of_each_sign_per_cm3": {"300 K": 940000000000000.0, "600 K": 7e+17, "900 K": 9e+18}, "fermi_level_below_the_valence_band_top_eV": {"300 K": [-0.05, 0.02, 0.15, 0.42], "600 K": [-0.15, -0.04, 0.13, 0.4], "900 K": [-0.13, -0.09, 0.08, 0.37]}, "conductivity_mass_in_electron_masses": {"300 K": [0.46, 0.47, 0.57, 0.9], "600 K": [0.53, 0.54, 0.63, 0.93], "900 K": [0.64, 0.64, 0.71, 1.0]}, "seebeck_mass_in_electron_masses": {"300 K": [0.44, 0.43, 0.47, 1.7], "600 K": [0.48, 0.48, 0.58, 1.5], "900 K": [0.63, 0.63, 0.74, 1.4]}, "highest_power_factor_over_relaxation_time_1e10_W_per_m_K2_s": {"300 K": 8.1, "600 K": 23, "900 K": 35}, "doping_at_that_power_factor_per_cm3": {"300 K": 1e+21, "600 K": 1e+21, "900 K": 1e+21}, "seebeck_coefficient_at_that_power_factor_microvolt_per_K": {"300 K": 51, "600 K": 86, "900 K": 113}, "with_a_coefficient_of_at_least_100_microvolt_per_K": {"highest_power_factor_over_relaxation_time_1e10_W_per_m_K2_s": {"300 K": 2.5, "600 K": 18}, "doping_at_that_power_factor_per_cm3": {"300 K": 2e+19, "600 K": 5e+20}, "seebeck_coefficient_at_that_power_factor_microvolt_per_K": {"300 K": 136, "600 K": 100}}, "gap_of_these_bands_eV": 0.56}, "ground_state": {"method": "r²SCAN", "program": "dft", "energy_above_hull_meV_per_atom": 3, "magnetic_order": "none"}, "notes_on_the_results": {"notes": ["The undoped crystal's own electrons and holes change the coefficient by 10 μV/K or more up to 10¹⁸ per cm³ at 600 K and up to 10¹⁹ at 900 K, and the second set's often at heavier doping and lower temperature too. Those values hang on the gap, and on giving electrons and holes the same relaxation time. r²SCAN usually makes a gap too narrow. HSE06 gives these bands a gap of 0.99 eV.", "The bands have a gap of 0.56 eV, against a gap of 0.60 eV without spin–orbit coupling.", "Within 0.3 eV of their top, the valence bands have maxima at the zone-boundary point k = (0, 0, 1.5) (one valley) and at the zone-boundary point k = (0, 0, 1.5) (one valley, 0.28 eV lower). Here k is in the reciprocal axes of the conventional cell. Valleys with a barrier of under 15 meV between them count as one.", "The highest power factor is sought among the dopings of 10¹⁷ to 10²¹ per cm³ that give the coefficient the carriers' own sign, and leave the Fermi level within 0.5 eV of the gap. At 300, 600 and 900 K it is still rising at one of those limits. At 300 and 600 K its coefficient is under 100 μV/K in size, so the carriers' own conduction of heat would leave a poor thermoelectric."]}, "run_times": {"this_property": ["r²SCAN+SOC single point with band energies, 3 runs (8 atoms, 108 k-points): from 11 s (bands at 22 k-points) to 39 s (bands at 155 k-points) on 16 vCPUs (AMD EPYC), summing to 66 s.", "BoltzTraP2, band interpolation and Boltzmann transport (8 atoms, 16 bands, 168 irreducible k-points): 6 s on 4 vCPUs (AMD EPYC).", "BoltzTraP2, band interpolation and search for valleys (8 atoms, 16 bands, 168 irreducible k-points): 3 s on 4 vCPUs (AMD EPYC).", "Together these used 18 vCPU-minutes."]}}